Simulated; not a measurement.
{"film": "amorphous SiOₓ with x = 1.75", "guest": "Zr", "charge": "0", "method": "Plane-wave PAW DFT in our DFT code, at Γ, in fixed periodic cells with one added atom of the guest. Many starts were proposed by a learned potential, and r²SCAN found every structure here, with a cutoff of 330 eV, coarse grids and a held total spin. Energies are single points at those structures, with a free spin and the program's search for lower electronic states, in r²SCAN, r²SCAN+rVV10 and PBEsol at 570 eV, and in HSE06 and DD-PBE0 at 510 eV. (The cutoffs are smooth, and the program's warnings quote their upper ends, 10% higher.) Another method may prefer another site, spin or path than r²SCAN's. DD-PBE0 is PBE0 with 1/ε∞ of exact exchange, here 0.43. A full shell with a wide gap was tested for a magnetic state only in r²SCAN. There is no spin–orbit coupling, and no thermal or zero-point term. A cell's highest filled and lowest empty Kohn–Sham levels are given where they lie at the guest, shifted for its images, which can put them outside the gap.", "cells": "The film is modelled by 5 periodic cells, with no surface, which were chosen from 12 for a low energy and a wide gap. Each was built from chosen groups, with no dangling bond, by Wooten, Winer and Weaire's bond switching on our own rough springs, at a chosen 2.2 g/cm³, so its chemistry is assumed, and a deposited film has more defects. The learned potential PET-MAD-S 1.6 then relaxed each, with or without a brief anneal, and kept whichever of 30 or more local disturbances lowered it, and r²SCAN+rVV10 relaxed it to zero stress. This record uses 2 of them.", "check_against_measurements": "This film and charge haven't been checked. In the method's main check, which it missed, singly charged ions' barriers in SiO₂ and As₂Se₃ were about a quarter too low. Six looser comparisons were from 56% too low to 31% too high, and four disputed or doubtful measurements were missed by factors of 2 to 9.", "known_errors": "Cells' barriers scatter by a median 21% of their mean. A missed chain leaves a barrier too high, and a missed site too low. Searched twice as hard from another seed, 11 barriers under 2.8 eV moved by a mean of 7% (37% at worst). Higher ones are usually too high: 11 moved by a mean of 12% (39% at worst), mostly downwards. The RPA, at r²SCAN's structures, differed from 113 full shells' barriers by a mean of 4%, and VASP's r²SCAN from 14 barriers by 1%. In cells four times as large, 9 barriers at charge +1 moved by a mean of 1.4%, and 3 other saddles weren't found again. Real films have rarer and deeper traps, and other defects, than a few small cells do.", "film_alone": {"atoms_in_a_cell": {"Si": 40, "O": 70}, "density_g_per_cm3": 2.28, "r²SCAN_permittivity_at_Γ_as_a_median_of_three_cells": {"static": 4.16, "optical": 2.35}, "gap_at_Γ_eV": {"r²SCAN": 4.88, "r²SCAN+rVV10": 4.83, "PBEsol": 4.38, "HSE06": 5.78, "DD-PBE0": 8.06}}, "definitions": "A cell's barrier is the highest top on the lowest chain of hops found that takes the guest from its lowest site to a site at least 10 Å away, and counts from the lowest site. The search, in r²SCAN, pulled the guest from the low sites in many directions, ran elastic bands between some of them, converged the saddles that mattered, and relaxed to both sides of each. The other methods were run only at the first site and r²SCAN's one or two highest tops, so they can miss their own highest. It's that atom's own barrier, with no field and no other defect. The charge is the whole cell's, and the barrier has no correction for its images. The film's strain energy is that of its atoms as they stand, with the guest taken away, over the untouched film. Its lasting change compares the last site with the first, each emptied and relaxed. Two of the film's atoms count as bonded up to 0.33 Å over their covalent radii's sum, unless both are Si, Ge, B or P and they share two or more N, O or C neighbours. A bond is listed as broken or made only if their distance also changes by over 0.5 Å, and a metal's contacts with metals, Si or Ge aren't listed.", "this_charge's_mean_energy_over_the_stablest_at_mid-gap_eV": {"r²SCAN": 0.0, "HSE06": 0.0}, "mean_barrier_eV": {"r²SCAN": 3.25, "r²SCAN+rVV10": 3.26, "PBEsol": 3.27, "HSE06": 3.34, "DD-PBE0": 3.51}, "methods_spread_percent_of_r²SCAN's": 8, "methods_agree_on_the_cells'_order": true, "rates": {"about": "log₁₀ of the rate a second of such a move, from each method's mean barrier, with an assumed prefactor of 10¹³ a second, no field, and the film and the charge unchanged. An error of 0.2 eV is 1.5 powers of ten at 400 °C.", "100 °C": {"r²SCAN": -30.9, "r²SCAN+rVV10": -31.0, "PBEsol": -31.2, "HSE06": -32.1, "DD-PBE0": -34.4, "r²SCAN's_slowest_and_fastest_cells": [-35.8, -25.9]}, "400 °C": {"r²SCAN": -11.3, "r²SCAN+rVV10": -11.4, "PBEsol": -11.5, "HSE06": -12.0, "DD-PBE0": -13.3, "r²SCAN's_slowest_and_fastest_cells": [-14.0, -8.5]}}, "by_cell": {"cell 1": {"search": "8 paths that a learned potential proposed, 797 pulls (324 of them drawing together atoms of the film that had lost a bond) and 16 bands met 367 sites and 68 converged saddles, in 30,964 force calls, of which the last 7,443 gained little or nothing.", "barrier_eV": {"r²SCAN": 2.88, "r²SCAN+rVV10": 2.92, "PBEsol": 2.89, "HSE06": 2.87, "DD-PBE0": 2.96}, "r²SCAN": {"lowest_site": {"film's_bonds_changed": {"broken": {"Si–O": 2}}, "neighbours_Å": "O 1.95, O 1.99, O 2.22, O 2.30, O 2.31, O 2.48, Si 2.65", "cell's_moment_μB": 0, "highest_filled_level": {"over_the_film's_valence_edge_eV": 2.47, "share_on_the_guest": 0.22}, "lowest_empty_level": {"over_the_film's_valence_edge_eV": 4.52, "share_on_the_guest": 0.58}, "film's_strain_energy_eV": 12.08, "atoms_within_3.6_Å_of_the_guest_xyz": "O -1.05 1.47 -0.72; O -0.61 -0.19 1.89; O 0.84 -1.93 -0.73; O 1.63 0.87 -1.37; O -1.69 -1.49 -0.50; O 1.78 1.41 1.00; Si -0.62 -1.71 -1.93; Si -1.13 1.40 -2.36; Si 2.75 1.54 -0.37; Si 1.01 0.80 -2.93; Si -0.57 -1.11 3.17"}, "highest_top": {"distance_from_the_lowest_site_Å": 9.8, "film's_bonds_changed_since_then": {"broken": {"Si–O": 2}, "made": {"Si–O": 2}}, "neighbours_Å": "O 2.00, Si 2.30, O 2.42, O 2.66, O 2.68, O 2.70", "cell's_moment_μB": 0.0, "guest's_Hirshfeld_moment_μB": 0.12, "highest_filled_level": {"over_the_film's_valence_edge_eV": 3.07, "share_on_the_guest": 0.45}, "lowest_empty_level": {"over_the_film's_valence_edge_eV": 4.26, "share_on_the_guest": 0.47}, "film's_strain_energy_eV": 8.2, "atoms_within_3.6_Å_of_the_guest_xyz": "O 0.99 0.08 1.74; Si -1.15 1.88 0.67; O -0.62 0.33 -2.32; O -2.21 0.04 1.47; O 1.88 -1.90 0.10; O 2.37 0.90 -0.91; Si -1.63 1.50 -1.61; Si 1.57 1.36 2.52; O 0.84 -2.49 -2.25; Si 3.35 0.86 0.45; Si 3.15 -1.35 1.04"}, "hops": [{"top_eV": 2.62, "neighbours_at_the_top_Å": "O 1.95, O 2.16, O 2.23, O 2.37, Si 2.93", "next_site_eV": 1.08, "neighbours_there_Å": "O 2.05, O 2.18, O 2.27, O 2.33, O 2.55, Si 2.60, Si 2.73, O 2.74", "guest_moves_Å": 3.2, "film's_largest_move_Å": 1.8, "lesser_sites_passed": 4}, {"top_eV": 2.53, "top_is": "the highest point of a pull or a band, as no saddle converged", "neighbours_at_the_top_Å": "O 2.04, O 2.48, O 2.48, Si 2.49, O 2.57, Si 2.69, Si 2.88", "next_site_eV": 0.99, "neighbours_there_Å": "O 1.75, O 2.32, O 2.58, Si 2.75, Si 2.82", "guest_moves_Å": 4.2, "film's_largest_move_Å": 2.1, "lesser_sites_passed": 5}, {"top_eV": 2.76, "neighbours_at_the_top_Å": "O 1.74, O 2.26, O 2.68, Si 2.75, Si 3.34", "next_site_eV": 0.96, "neighbours_there_Å": "O 1.96, O 2.25, O 2.29, O 2.29, Si 2.57, Si 2.62", "guest_moves_Å": 2.1, "film's_largest_move_Å": 2.8, "lesser_sites_passed": 2}, {"top_eV": 2.5, "neighbours_at_the_top_Å": "O 1.92, O 2.17, O 2.29, O 2.37, Si 2.62", "next_site_eV": 0.5, "neighbours_there_Å": "O 1.77, O 1.97, O 2.28, Si 2.72, O 2.94", "guest_moves_Å": 2.0, "film's_largest_move_Å": 3.7, "lesser_sites_passed": 3}, {"top_eV": 2.77, "neighbours_at_the_top_Å": "O 1.94, O 1.99, O 2.25, O 2.66", "next_site_eV": 1.23, "neighbours_there_Å": "O 1.98, O 2.01, Si 2.33, O 2.58, Si 2.78, O 2.85", "guest_moves_Å": 3.4, "film's_largest_move_Å": 3.0, "lesser_sites_passed": 6}, {"top_eV": 2.88, "neighbours_at_the_top_Å": "O 2.00, Si 2.30, O 2.42, O 2.66, O 2.68, O 2.70", "next_site_eV": 1.67, "neighbours_there_Å": "O 1.99, O 2.40, O 2.45, O 2.57, Si 2.57, O 2.64", "guest_moves_Å": 1.0, "film's_largest_move_Å": 2.0, "lesser_sites_passed": 1}], "film's_bonds_changed_at_the_end": {"broken": {"Si–O": 1}, "made": {"Si–O": 2}}, "lasting_change_in_the_film_eV": 0.0}}, "cell 2": {"search": "20 paths that a learned potential proposed, 1471 pulls (546 of them drawing together atoms of the film that had lost a bond) and 47 bands met 630 sites and 131 converged saddles, in 61,381 force calls, of which the last 7,688 gained little or nothing. It had gone on from a lower site that was found after it first ended.", "barrier_eV": {"r²SCAN": 3.61, "r²SCAN+rVV10": 3.6, "PBEsol": 3.65, "HSE06": 3.81, "DD-PBE0": 4.06}, "r²SCAN": {"lowest_site": {"film's_bonds_changed": {"broken": {"Si–O": 3}, "made": {"Si–Si": 1}}, "neighbours_Å": "O 1.95, O 1.95, O 1.99, O 2.07, O 2.31", "cell's_moment_μB": 0, "highest_filled_level": {"over_the_film's_valence_edge_eV": 0.61, "share_on_the_guest": 0.01}, "lowest_empty_level": {"over_the_film's_valence_edge_eV": 4.09, "share_on_the_guest": 0.65}, "film's_strain_energy_eV": 17.07, "atoms_within_3.6_Å_of_the_guest_xyz": "O 0.38 1.31 -1.39; O -1.11 -1.06 -1.21; O 1.91 0.07 0.55; O -1.59 0.80 1.06; O -0.41 -1.37 1.82; Si -1.39 -0.10 2.73; O -0.05 0.87 3.05; Si 2.73 1.44 0.75; Si -0.73 -2.21 -2.27; Si -2.79 1.70 0.38; O 0.74 -2.71 -1.71; O -2.48 1.79 -1.22; O 1.75 2.70 1.09; Si 0.70 1.75 -2.89"}, "highest_top": {"distance_from_the_lowest_site_Å": 3.1, "film's_bonds_changed_since_then": {"broken": {"Si–Si": 1, "Si–O": 1}, "made": {"Si–O": 3}}, "neighbours_Å": "O 1.97, O 2.08, Si 2.62, O 2.87, O 2.87, O 2.94", "cell's_moment_μB": 0.0, "guest's_Hirshfeld_moment_μB": 0.48, "lowest_empty_level": {"over_the_film's_valence_edge_eV": 4.11, "share_on_the_guest": 0.57}, "film's_strain_energy_eV": 8.3, "atoms_within_3.6_Å_of_the_guest_xyz": "O -0.18 0.99 -1.69; O 1.57 0.10 1.35; Si -0.19 -1.94 -1.75; O 0.78 -2.31 1.50; O -1.71 -1.81 1.44; O -2.78 -0.76 -0.58; Si 2.17 -1.44 1.52; Si 0.87 1.15 2.89; Si -1.52 1.52 -2.42; O -0.41 3.30 0.40; O -2.28 2.32 -1.22; Si -3.13 -1.19 0.96; O 1.33 -2.49 -2.12; O -1.01 -3.21 -1.08; Si -0.62 -2.64 2.29; O 3.08 -1.76 0.25"}, "hops": [{"top_eV": 3.07, "neighbours_at_the_top_Å": "O 1.90, O 2.04, O 2.09, O 2.26, Si 2.72", "next_site_eV": 0.81, "neighbours_there_Å": "O 1.95, O 1.95, O 2.07, O 2.41, Si 2.71", "guest_moves_Å": 1.3, "film's_largest_move_Å": 1.8, "lesser_sites_passed": 7}, {"top_eV": 3.61, "neighbours_at_the_top_Å": "O 1.97, O 2.08, Si 2.62, O 2.87, O 2.87, O 2.94", "next_site_eV": 1.89, "neighbours_there_Å": "O 1.97, O 1.97, O 2.19, O 2.30, O 2.96", "guest_moves_Å": 5.7, "film's_largest_move_Å": 2.4, "lesser_sites_passed": 14}, {"top_eV": 3.61, "neighbours_at_the_top_Å": "O 1.98, O 2.00, O 2.21, O 2.25, O 2.33, Si 3.02", "next_site_eV": 1.48, "neighbours_there_Å": "O 1.88, O 1.94, O 2.15, O 2.18, O 2.44, O 2.60", "guest_moves_Å": 3.7, "film's_largest_move_Å": 2.4, "lesser_sites_passed": 5}, {"top_eV": 3.29, "neighbours_at_the_top_Å": "O 1.92, O 2.14, O 2.14, O 2.38, O 2.47, O 2.62", "next_site_eV": 1.41, "neighbours_there_Å": "O 1.96, O 2.14, O 2.33, O 2.34, O 2.54, Si 2.65", "guest_moves_Å": 0.9, "film's_largest_move_Å": 2.1}, {"top_eV": 3.43, "neighbours_at_the_top_Å": "O 1.93, O 2.16, O 2.25, O 2.47, O 2.63", "next_site_eV": 1.1, "neighbours_there_Å": "O 1.98, O 2.00, O 2.01, O 2.44, O 2.57, Si 2.93", "guest_moves_Å": 3.1, "film's_largest_move_Å": 2.4, "lesser_sites_passed": 1}, {"top_eV": 3.21, "neighbours_at_the_top_Å": "O 1.99, O 2.27, O 2.48, O 2.56, Si 2.65, O 2.75", "next_site_eV": 1.5, "neighbours_there_Å": "O 1.94, O 1.99, O 2.25, O 2.42, Si 2.68", "guest_moves_Å": 4.7, "film's_largest_move_Å": 1.3, "lesser_sites_passed": 9}], "film's_bonds_changed_at_the_end": {"broken": {"Si–Si": 1, "Si–O": 2}, "made": {"Si–O": 3}}, "lasting_change_in_the_film_eV": 0.0}}}, "doubts": ["Some of these results are doubtful; see the notes after them."], "notes_on_the_results": {"doubts": ["At the highest top in cell 2, the state in r²SCAN, r²SCAN+rVV10, HSE06 and DD-PBE0 has opposite spins on different atoms, but the structure was found without spin."]}, "run_times": ["further relaxations at one charge, in r²SCAN at the searches' cutoff, in our DFT code, 2 runs (111 atoms): 84 to 97 s each on one H100.", "a stretch of the search for hops, in r²SCAN at the searches' cutoff, in our DFT code, 8 runs (111 atoms): 313 to 2,994 s each on one H100.", "searches for saddles and their ends with a learned potential, and not DFT, 6 runs (111 atoms): 581 to 754 s each on one shared H100.", "saddles from proposed paths, in r²SCAN at the searches' cutoff, in our DFT code, 3 runs (111 atoms): 224 to 305 s each on one H100.", "bands that could complete a lower chain, in r²SCAN at the searches' cutoff, in our DFT code, 4 runs (111 atoms): 67 to 99 s each on one H100.", "single points in r²SCAN, with the search for lower states, in our DFT code, 7 runs (110 to 111 atoms): 633 to 1,312 s each on 8 vCPUs (AMD EPYC 9755).", "single points in r²SCAN, then r²SCAN+rVV10, then PBEsol, with the search for lower states, in our DFT code, 6 runs (111 atoms): 217 to 450 s each on 8 vCPUs (AMD EPYC 9755).", "single points in HSE06, then DD-PBE0, with the search for lower states, in our DFT code, 6 runs (111 atoms): 26 to 49 s each on one H100.", "relaxations of the film with the guest taken out, in r²SCAN at the searches' cutoff, in our DFT code, 3 runs (110 atoms): 282 to 479 s each on 4 vCPUs (AMD EPYC 9755)."]}